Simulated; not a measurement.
{"formula": "Ca3Ir2Ga3", "space_group": "Pnma", "property": "electric field gradients and quadrupole couplings", "method": {"name": "r²SCAN", "program": "dft", "known_error": "These runs use's own PAW data, which differ from the ground state's."}, "notes": ["The gradients are for atoms at rest. Vzz is the tensor's principal value of largest size. A coupling is the size of eQVzz/h, for the isotope's tabulated quadrupole moment Q (Stone, IAEA, INDC(NDS)-0833, 2021). A site's number counts its element's sites in the structure's order.", "Spin–orbit coupling is left out, which can move the gradients at and beside Ir. In our tests it moved some heavy elements' by next to nothing, and Bi's in Bi₂Se₃ by over half."], "caution": "Some of these results are doubtful; see the notes after them.", "structure": {"cell": {"a": 8.098, "b": 14.77, "c": 5.813}, "sites": [["Ca", "4c", 0.201, 0.25, 0.1199], ["Ca", "8d", 0.0488, 0.1075, 0.6131], ["Ir", "8d", 0.1081, 0.5975, 0.8955], ["Ga", "4c", 0.3587, 0.25, 0.5716], ["Ga", "8d", 0.1788, 0.0397, 0.1295]], "relaxed_in": "r²SCAN", "starting_structure": "a calculated one from the Materials Project"}, "values": {"sites": {"Ca1": {"Vzz_1e21_V_per_m2": 4.46, "asymmetry": 0.12, "isotope": "43Ca", "quadrupole_coupling_size_MHz": 4.4, "highest_NQR_line_MHz": 0.942}, "Ca2": {"Vzz_1e21_V_per_m2": -3.69, "asymmetry": 0.46, "isotope": "43Ca", "quadrupole_coupling_size_MHz": 3.64, "highest_NQR_line_MHz": 0.764}, "Ir": {"Vzz_1e21_V_per_m2": -13.0, "asymmetry": 0.55, "Vzz_axis": "at 30° to its shortest bond (to Ga)", "isotope": "191Ir", "quadrupole_coupling_size_MHz": 256, "highest_NQR_line_MHz": 135}, "Ga1": {"Vzz_1e21_V_per_m2": -12.1, "asymmetry": 0.46, "isotope": "69Ga", "quadrupole_coupling_size_MHz": 50.2, "highest_NQR_line_MHz": 26.0}, "Ga2": {"Vzz_1e21_V_per_m2": 13.3, "asymmetry": 0.67, "isotope": "69Ga", "quadrupole_coupling_size_MHz": 54.9, "highest_NQR_line_MHz": 29.5}}}, "ground_state": {"method": "r²SCAN", "program": "dft", "energy_above_hull_meV_per_atom": 0, "magnetic_order": "none"}, "notes_on_the_results": {"notes": ["By Löwdin's projections in the DFT code, Ir's d orbitals hold 8.16 electrons, and dxy + dx²−y² − (dxz + dyz)/2 − dz² is +0.05, with z along the axis of Vzz. These counts move charge from anions to cations, so they compare only between sites with like neighbours, and to about 0.03 electron. A positive imbalance makes Vzz more positive, but uneven p orbitals, which aren't counted, often outweigh it.", "The gradient at Ir is less sure than the known error says.", "At Ca1, Ca2, Ga1 and Ga2, a coarser mesh of k-points may change the gradient by up to a quarter, or by 0.04 × 10²¹ V/m² where it is small."]}, "run_times": {"this_property": ["r²SCAN single point with electric field gradients (32 atoms, 140 k-points): 3.0 min on 4 vCPUs (Intel Xeon).", "r²SCAN single point with electric field gradients on a coarser k-mesh as a check (32 atoms, 105 k-points): 63 s on 4 vCPUs (Intel Xeon).", "r²SCAN single point (32 atoms, 120 k-points): 70 s on 16 vCPUs (AMD EPYC).", "Together these used 35 vCPU-minutes."]}}